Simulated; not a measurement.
{"material": "Fm-3m SrF₂(111) on monolayer HfS₂", "what": "A dielectric film's permittivity, and the inverse capacitance of its ideal interface, calculated in r²SCAN+rVV10", "check_against_measurements": "The interface capacitance from this method failed its check against measurements, so it is only an ideal, abrupt interface's and shouldn't be taken for a real device's. On six measured capacitors it did worse than guessing, being about 60 m²/F too low for two of amorphous Al₂O₃, for which sapphire stood in, and from 7 too low to 9 too high for the others. The permittivities were far better than guessing, but also missed the bars that were set beforehand: the static one through a few crystals with soft modes, and the electronic one narrowly.", "cell": {"method": "Both lattices are from r²SCAN+rVV10 in VASP, and the channel is strained to fit the film. This is the pair's smallest fit, whose faces needn't be those that would grow. The learned potential PET-MAD, with D3's dispersion, relaxed 32 placings and chose the endings and how the two lie, on a thicker channel that was then cut to one layer. r²SCAN+rVV10 in our DFT code then relaxed the stack to 0.01 eV/Å, within any symmetry that it nearly had, and with the channel's furthest plane of atoms held where that potential left it. The DFT runs have no spin. It wasn't searched for unstable modes, and nothing tests whether the two would react.", "film": {"bulk_lattice_lengths_A": [5.774, 5.774, 5.774], "atoms": 147, "thickness_between_outer_atoms_A": 21.5, "plane_at_the_interface_before_relaxing": "7 F"}, "channel": {"bulk_lattice_lengths_A": [3.63, 3.63, 5.885], "atoms": 27, "thickness_between_outer_atoms_A": 3.0, "plane_at_the_interface_before_relaxing": "9 S", "strain_in_the_plane": "−0.8% and −0.8%"}, "shortest_distance_across": "2.94 Å, from the channel's S to the film's F"}, "warnings": ["The film meets the channel with a bare cut of its crystal, whose atoms lack neighbours. A real, passivated face may lie further off, and each Å of vacuum adds 11.3 m²/F."], "definitions": "The permittivity is along the film's normal. For a film of thickness t, 1/C per area is t/(ε ε₀) plus this one interface's inverse capacitance, and a capacitor's other interface adds its own. t counts from where the film would begin if all its atoms had the density of its middle, and each Å by which that plane is moved into the film adds 11.29/ε m²/F. A negative value only means that the film acts thinner than t. The added oxide thickness is the same quantity in Å of SiO₂. The channel's quantum capacitance is left out, and is a further term in series, which can be far larger. Here t counts from 1.86 Å above the channel's highest atom. Our DFT code's own output counts t from the input's dielectric_boundary, midway between the two sides, so it prints another value.", "with_relaxed_ions": {"method": "r²SCAN+rVV10, on 4×4 k-points with 0.026 eV of Fermi–Dirac smearing. A charged sheet over the film draws in 3×10¹² electrons per cm², and the values come from a straight line through the potential's change in the film. The ions relax in its field, at 0 K, with the film free along its normal and in shear but clamped in its plane. Constant forces cancel those that the first relaxation left.", "program": "Our DFT code (PAW, 500 eV)", "known_error": "The permittivity was a median of 4% from measurements at room temperature, on 39 crystals, but four of the five measured above 30 came out 18 to 110% too high. The inverse capacitance failed its check, and in trials on about 40 stacks a thicker film, a tighter relaxation or an electrode's finer k-mesh moved it by up to 0.8 m²/F, but for one that then fell into another structure.", "errors_from_the_lines_bend_and_any_leak_alone": {"permittivity": 0.009, "inverse_capacitance_m2_per_F": 0.03}, "static_permittivity": 6.4, "inverse_interface_capacitance_m2_per_F": 6.2, "added_oxide_thickness_A": 2.1}, "with_frozen_ions": {"method": "r²SCAN+rVV10, on 4×4 k-points with 0.026 eV of Fermi–Dirac smearing. A charged sheet over the film draws in 3×10¹² electrons per cm², and the values come from a straight line through the potential's change in the film. The ions are frozen.", "program": "Our DFT code (PAW, 500 eV)", "known_error": "The permittivity was 5% too high on average, against 36 measured crystals. This inverse capacitance wasn't compared with measurements. A k-mesh twice as fine moved it by up to 0.3 m²/F on ten electrodes. VASP repeated it within 0.5 on five of the six stacks that had a value in both codes.", "errors_from_the_lines_bend_and_any_leak_alone": {"permittivity": 0.0006, "inverse_capacitance_m2_per_F": 0.02}, "electronic_permittivity": 2.18, "inverse_interface_capacitance_m2_per_F": 9.7, "added_oxide_thickness_A": 3.3}, "bulk_crystal": {"method": "The dielectric response of the film's bulk crystal in r²SCAN+rVV10, along the film's normal, at 0 K and in a fixed cell", "program": "our DFT code", "known_error": "Against measurements, the electronic value was 5% too high on average (41 crystals). The static one was a median of 5% off (43), but up to 60% too high where a mode is soft, and over three times too high in rutile.", "pressure_at_this_lattice_GPa": -0.4, "static_permittivity": 6.49, "electronic_permittivity": 2.18}, "structure": {"about": "As relaxed above. The first 147 atoms are the film's.", "cell_in_the_plane_A": [[-2.041, 10.607], [-8.165, -7.072]], "symbols": "F Sr F F Sr F F Sr F F Sr F F Sr F F Sr F F Sr F F Sr F F Sr F F Sr F F Sr F F Sr F F Sr F F Sr F F Sr F F Sr F F Sr F F Sr F F Sr F F Sr F F Sr F F Sr F F Sr F F Sr F F Sr F F Sr F F Sr F F Sr F F Sr F F Sr F F Sr F F Sr F F Sr F F Sr F F Sr F F Sr F F Sr F F Sr F F Sr F F Sr F F Sr F F Sr F F Sr F F Sr F F Sr F F Sr F F Sr F F Sr F F Sr F S Hf S S Hf S S Hf S S Hf S S Hf S S Hf S S Hf S S Hf S S Hf S", "positions_A": "-6.17 -1.23 33.21; -6.17 -3.59 32.41; -4.13 -2.41 31.57; -6.17 -3.59 29.94; -4.13 -2.41 29.10; -6.17 -1.23 28.27; -4.13 -2.41 26.60; -6.17 -1.23 25.77; -6.17 -3.59 24.94; -6.17 -1.23 23.28; -6.17 -3.59 22.45; -4.13 -2.41 21.62; -6.17 -3.59 19.95; -4.13 -2.41 19.13; -6.17 -1.23 18.30; -4.13 -2.41 16.63; -6.17 -1.23 15.80; -6.17 -3.59 14.96; -6.17 -1.23 13.33; -6.16 -3.59 12.49; -4.13 -2.41 11.67; -8.21 2.30 33.21; -8.21 -0.05 32.41; -6.17 1.13 31.57; -8.21 -0.05 29.94; -6.17 1.13 29.10; -8.21 2.30 28.27; -6.17 1.13 26.60; -8.21 2.30 25.77; -8.21 -0.05 24.94; -8.21 2.30 23.28; -8.21 -0.05 22.45; -6.17 1.13 21.62; -8.21 -0.05 19.95; -6.17 1.12 19.13; -8.21 2.30 18.30; -6.17 1.12 16.63; -8.21 2.30 15.80; -8.21 -0.05 14.96; -8.21 2.30 13.33; -8.22 -0.05 12.49; -6.17 1.11 11.70; -4.13 2.30 33.21; -4.13 -0.05 32.41; -2.09 1.13 31.57; -4.13 -0.05 29.94; -2.09 1.13 29.10; -4.13 2.30 28.27; -2.09 1.13 26.60; -4.13 2.30 25.77; -4.13 -0.05 24.94; -4.13 2.30 23.28; -4.13 -0.05 22.45; -2.09 1.13 21.62; -4.13 -0.05 19.95; -2.09 1.13 19.13; -4.13 2.30 18.30; -2.09 1.13 16.63; -4.13 2.30 15.80; -4.13 -0.06 14.96; -4.13 2.29 13.33; -4.13 -0.06 12.49; -2.07 1.12 11.74; -6.17 5.84 33.21; -6.17 3.48 32.41; -4.13 4.66 31.57; -6.17 3.48 29.94; -4.13 4.66 29.10; -6.17 5.84 28.27; -4.13 4.66 26.60; -6.17 5.84 25.77; -6.17 3.48 24.94; -6.17 5.84 23.28; -6.17 3.48 22.45; -4.13 4.66 21.62; -6.17 3.48 19.95; -4.13 4.66 19.13; -6.17 5.84 18.30; -4.13 4.66 16.63; -6.17 5.84 15.80; -6.17 3.48 14.96; -6.17 5.84 13.33; -6.18 3.48 12.49; -4.15 4.65 11.74; -8.21 -4.77 33.21; -10.25 3.48 32.41; -8.21 4.66 31.57; -8.21 -7.12 29.94; -8.21 4.66 29.10; -8.21 -4.77 28.27; -8.21 4.66 26.60; -8.21 -4.77 25.77; -0.05 -0.05 24.94; -8.21 -4.77 23.28; -0.05 -0.05 22.45; -8.21 4.66 21.62; -0.05 -0.05 19.95; -8.21 4.66 19.13; -8.21 -4.77 18.30; -8.21 4.66 16.63; -8.21 -4.77 15.80; -10.25 3.48 14.96; -8.20 -4.76 13.33; -10.24 3.48 12.49; -8.20 4.67 11.69; -2.09 5.84 33.21; -2.09 3.48 32.41; -8.21 -2.41 31.57; -2.09 3.48 29.94; -8.21 -2.41 29.10; -2.09 5.84 28.27; -8.21 -2.41 26.60; -2.09 5.84 25.77; -2.09 3.48 24.94; -2.09 5.84 23.28; -2.09 3.48 22.45; -8.21 -2.41 21.62; -2.09 3.48 19.95; -8.21 -2.41 19.13; -2.09 5.84 18.30; -8.21 -2.41 16.63; -2.09 5.84 15.80; -2.09 3.48 14.97; -2.10 5.85 13.33; -2.09 3.48 12.51; -8.22 -2.39 11.74; -2.09 -1.23 33.21; -4.13 7.02 32.41; -2.09 8.20 31.57; -4.13 7.02 29.94; -2.09 8.20 29.10; -2.09 -1.23 28.27; -2.09 8.20 26.60; -2.09 -1.23 25.77; -4.13 7.02 24.94; -2.09 -1.23 23.28; -4.13 7.02 22.45; -2.09 8.20 21.62; -4.13 7.02 19.95; -2.09 8.20 19.13; -2.09 -1.23 18.30; -2.09 8.20 16.63; -2.09 -1.23 15.80; -4.13 7.02 14.96; -2.09 -1.24 13.33; -4.13 7.02 12.48; -2.10 8.20 11.69; -5.47 4.61 6.03; -7.49 4.21 7.51; -6.80 6.18 8.96; -4.09 -2.47 6.03; -6.13 -2.87 7.49; -5.45 -0.90 8.96; -4.78 1.06 6.03; -6.81 0.67 7.50; -6.11 2.65 8.94; -2.72 6.97 6.03; -4.76 6.57 7.48; -4.10 8.53 8.95; -1.37 -0.14 6.04; -3.41 -0.51 7.49; -2.74 1.47 8.90; -2.05 3.42 6.00; -4.09 3.04 7.45; -3.39 4.99 8.90; -8.17 2.25 6.06; -2.05 8.92 7.51; -9.55 3.82 8.95; -6.80 -4.83 6.04; -0.69 1.85 7.46; -8.18 -3.27 8.91; -7.47 -1.29 6.03; -1.36 5.38 7.46; -8.85 0.26 8.95"}, "run_times": ["structure search with the learned potential PET-MAD and D3 (201 atoms): 207 s on 16 vCPUs (AMD EPYC).", "r²SCAN+rVV10 relaxation of the stack in our DFT code (174 atoms): 457 s on 32 vCPUs (AMD EPYC).", "r²SCAN+rVV10 gating of the stack with frozen ions in our DFT code (174 atoms): 1,041 s on 32 vCPUs (AMD EPYC).", "r²SCAN+rVV10 gating of the stack with relaxed ions in our DFT code (174 atoms): 4,327 s on 60 vCPUs (Intel Xeon).", "r²SCAN+rVV10 dielectric response of the bulk crystal in our DFT code (3 atoms): 11 s on 16 vCPUs (AMD EPYC)."]}